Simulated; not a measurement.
{"title": "On β-Si₃N₄(0001) with 6.0 F and 6.0 NH per nm², Ga(NMe₂)₃ hands one NMe₂ to one Si atom, and leaves with one of the surface's halogen atoms", "sort": "barrier of a ligand exchange", "process": "A model of a step in thermal atomic layer etching. Materials and reagents are varied systematically, so this pair needn't be a known or workable etch.", "equation": "F* + Ga(NMe₂)₃ → NMe₂* + GaF(NMe₂)₂", "notation": "A star marks what is bound to the surface. Each gas is the one written molecule, though some would condense or form dimers, as those of Al and Ga do strongly. NMe₂ is dimethylamide.", "surface": "β-Si₃N₄(0001) with 6.0 F and 6.0 NH per nm². The reacting atom is one of the top Si atoms, chosen for its bonds to F. It starts with 3 N and 1 F as neighbours, of which 1 F is terminal. Only paths that hand the ligand to that atom were searched.", "series": [{"series": "On fluorides and fluorinated surfaces, Ga(NMe₂)₃ hands one NMe₂ to a metal atom, and leaves with one of the surface's halogen atoms", "what_changes": "the surface", "here": "β-Si₃N₄(0001) with 6.0 F and 6.0 NH per nm²"}, {"series": "On β-Si₃N₄(0001) with 6.0 F and 6.0 NH per nm², a reagent hands one NMe₂ to one Si atom, and leaves with one of the surface's halogen atoms", "what_changes": "the reagent", "here": "Ga(NMe₂)₃"}, {"series": "On β-Si₃N₄(0001) with 6.0 F and 6.0 NH per nm², M(NMe₂)₃ hands one NMe₂ to one Si atom, and leaves with one of the surface's halogen atoms", "what_changes": "the central atom M", "here": "Ga"}, {"series": "On β-Si₃N₄(0001) with 6.0 F and 6.0 NH per nm², GaL₃ hands one L to one Si atom, and leaves with one of the surface's halogen atoms", "what_changes": "the ligand L", "here": "NMe₂"}], "method": {"slab": "The slab was cut from the bulk crystal, with five atomic planes. Its lowest layers are held at the bulk's places, and their cut bonds are capped with H. Its top was annealed with the learned potential PET-MAD-S 1.6, and r²SCAN+rVV10 then chose among several forms. For this record DFT relaxed all but the 60 held atoms of the slab's 141 (Si₄₅N₆₀H₂₇F₉), in a periodic cell of 13.16 by 13.16 Å at 120° (1.50 nm²) that is 27.5 Å high.", "dft": "Plane-wave PAW DFT, with a cutoff of 570 eV (around which the plane waves fade out), the Γ point alone, Gaussian smearing of 0.02 eV and a dipole correction. Each gas is one molecule in a box, at the same cutoff. Structures were converged on r²SCAN+rVV10's own forces, to 0.03 eV/Å unless a doubt says otherwise, by our optimiser, in which a learned potential only chooses the next point. Each energy is then a single point with a search for lower electronic states, magnetic ones included. The values in HSE06-D3(BJ), rev-vdW-DF2, RPBE and ωB97M-V are such single points on r²SCAN+rVV10's structures, and not those methods' own minima or saddles. RPBE has no dispersion term, so can put a state that dispersion binds, as it does a large adsorbed molecule, far too high.", "search": "Paths were searched with the potential PET-MAD (PET-MAD-S 1.6, learned from r²SCAN without spin), with D3(BJ) added. From 3 choices of reacting atoms it relaxed 224 poses with the bonds half made, tried to climb from 32 of them to saddles, and drove the bonds from 20 other starts, and found 19 paths, repeats included. 3 of the lowest paths were then tried in DFT. The record gives one that runs downhill from the gas if there is one, and otherwise the lowest, preferring those without side reactions. Each saddle has a negative curvature in DFT, and was followed down on both sides. A lower path, or another reaction altogether, may exist. Any barrier between the gas and the path's start wasn't searched for in DFT. Where a path's products lie above its saddle, it was ranked mostly by their energy in the potential. The potential also searched for deeper bound states, from about 30 starts in which the ligand had already passed. In r²SCAN+rVV10, none had a rise to the products over 0.1 eV above the path's largest.", "zero_point_terms": "They are harmonic, from the vibrations of 18 atoms at and around the reacting bonds, with all the others held. None is given for a value whose free molecule isn't wholly among those atoms.", "warnings": "The optimiser's points go through the program's interface for dynamics, which can warn of a trajectory's energy whenever the search jumps to an unrelated structure. A real change of electronic state at a given structure shows against its single point, and is then listed as a doubt."}, "known_errors": ["This sort missed our check against the temperatures at which chlorosilanes begin to exchange Cl for F on fluoride powders, which tests only an order. Over 14 cases, the path's highest point over the free reagent in r²SCAN+rVV10 put 16 of 22 like pairs (73%) in the measured order, where the mark was 75% and chance gives 50%. No other reagent or sort of surface was tested. Si(CH₃)₄, which doesn't react, lay above SiCl₄ on 5 of the 5 fluorides that have both values, where the mark was 5 of 6. No single step's measured barrier was found.", "A search with twice the effort and another seed led DFT to a highest saddle or a product over 0.1 eV lower in 8 of 28 repeated cases (by up to 1.19 eV), and to another sort of outcome in 3. On bare oxides alone, it found a lower one in 4 of 7. A finer k-mesh changed 14 cases' energies by 0.003 eV on average (0.4% of their mean size), and by at most 0.01.", "Molecules and crystals passed our check of the changes between like cases, against measured or tabulated enthalpies, which include the vibrations that these energies lack. r²SCAN+rVV10's mean errors, with their shares of the enthalpies' mean size, were 0.17 eV (5%) for 19 sublimations of halides, 0.10 eV (9%) for 13 gaseous dimers and adducts, 0.31 eV (33%) for 9 gas reactions that each exchange two to four F for Cl (half of it from InF₃ alone) and 0.33 eV (35%) for 4 reactions that form gaseous acetylacetonates. In the first two groups its values mostly lie above the enthalpies. On r²SCAN+rVV10's structures the four shares were 4, 8, 50 and 52% in HSE06-D3(BJ); 11, 10, 39 and 46% in rev-vdW-DF2; 43, 42, 41 and 53% in RPBE; 4, 5, 35 and 24% in ωB97M-V.", "Energies are electronic ones, extrapolated to no smearing, with no zero-point, thermal or entropy terms and no spin–orbit coupling. They hold for this slab and coverage, and the slab's size wasn't varied for this case."], "reacting_bonds": {"site_and_mechanism": "Ga goes to a terminal F of the same Si atom", "bonds_to_form": ["N152–Si85", "Ga142–F133"], "bonds_to_break": ["Ga142–N152"], "bonds_free_to_break_or_stay": ["F133–Si85"]}, "outcome": "Two saddles were found on the path.", "values": [{"quantity": "barrier", "definition": "The energy of saddle 1 less that of the path's start. It's the path's largest rise from a minimum to a later saddle.", "eV": {"r²SCAN+rVV10": 1.05, "HSE06-D3(BJ)": 1.17, "rev-vdW-DF2": 1.12, "RPBE": 2.02, "ωB97M-V": 1.01}, "agreement": "The slab's 4 methods with dispersion span 0.16 eV, or 15% of r²SCAN+rVV10's value.", "zero_point_term_to_add_eV": {"r²SCAN+rVV10": 0.06}}, {"quantity": "saddle's energy from the gas", "definition": "The energy of saddle 1 less that of the reactants apart. It's negative where the saddle lies below the gas's level.", "eV": {"r²SCAN+rVV10": 0.36, "HSE06-D3(BJ)": 0.43, "rev-vdW-DF2": 0.57, "RPBE": 2.52, "ωB97M-V": 0.25}, "agreement": "The slab's 4 methods with dispersion agree on the sign, and span 0.32 eV, or 89% of r²SCAN+rVV10's value. RPBE, without dispersion, has the same sign as r²SCAN+rVV10."}, {"quantity": "reverse barrier", "definition": "The energy of saddle 1 less that of intermediate 1. It's the largest such rise on the way back from the path's end. Each method takes its own largest such value, among the sound states that it calculated, so in HSE06-D3(BJ), rev-vdW-DF2 and RPBE it's from the path's end to saddle 1.", "eV": {"r²SCAN+rVV10": 0.74, "HSE06-D3(BJ)": 0.81, "rev-vdW-DF2": 0.79, "RPBE": 1.47, "ωB97M-V": 0.72}, "agreement": "The slab's 4 methods with dispersion span 0.09 eV, or 12% of r²SCAN+rVV10's value.", "zero_point_term_to_add_eV": {"r²SCAN+rVV10": -0.01}}, {"quantity": "largest rise", "definition": "Each method's own largest rise from one state to a later one, between the reactants and the products, among the states that it calculated. In r²SCAN+rVV10 it's from the path's start to saddle 1.", "eV": {"r²SCAN+rVV10": 1.05, "HSE06-D3(BJ)": 1.17, "rev-vdW-DF2": 1.12, "RPBE": 2.52, "ωB97M-V": 1.01}, "agreement": "The slab's 4 methods with dispersion span 0.16 eV, or 15% of r²SCAN+rVV10's value.", "zero_point_term_to_add_eV": {"r²SCAN+rVV10": 0.06}}, {"quantity": "adsorption energy", "definition": "The energy of the path's start less that of the reactants apart. It's negative where the gas binds, before it reacts. Only places near the reacting sites were searched.", "eV": {"r²SCAN+rVV10": -0.69, "HSE06-D3(BJ)": -0.75, "rev-vdW-DF2": -0.55, "RPBE": 0.49, "ωB97M-V": -0.76}, "agreement": "The slab's 4 methods with dispersion agree on the sign, and span 0.21 eV, or 30% of r²SCAN+rVV10's value. RPBE, without dispersion, has the opposite sign to r²SCAN+rVV10."}, {"quantity": "reaction energy", "definition": "The energy of the products apart less that of the reactants apart. It's negative where the step releases energy. The surface after was relaxed from this path's end, and may not be in its lowest form.", "eV": {"r²SCAN+rVV10": 0.25, "HSE06-D3(BJ)": 0.17, "rev-vdW-DF2": 0.23, "RPBE": 0.61, "ωB97M-V": 0.16}, "agreement": "The slab's 4 methods with dispersion agree on the sign, and span 0.09 eV, or 36% of r²SCAN+rVV10's value. RPBE, without dispersion, has the same sign as r²SCAN+rVV10."}, {"quantity": "reaction energy before anything leaves", "definition": "The energy of the path's end less that of the reactants apart.", "eV": {"r²SCAN+rVV10": -0.35, "HSE06-D3(BJ)": -0.39, "rev-vdW-DF2": -0.22, "RPBE": 1.05, "ωB97M-V": -0.44}, "agreement": "The slab's 4 methods with dispersion agree on the sign, and span 0.22 eV, or 63% of r²SCAN+rVV10's value. RPBE, without dispersion, has the opposite sign to r²SCAN+rVV10."}, {"quantity": "desorption energy of what leaves", "definition": "The energy of the products apart less that of the path's end. It includes the surface's relaxation afterwards, and no barrier to it was searched for.", "eV": {"r²SCAN+rVV10": 0.6, "HSE06-D3(BJ)": 0.55, "rev-vdW-DF2": 0.45, "RPBE": -0.44, "ωB97M-V": 0.6}, "agreement": "The slab's 4 methods with dispersion agree on the sign, and span 0.15 eV, or 25% of r²SCAN+rVV10's value. RPBE, without dispersion, has the opposite sign to r²SCAN+rVV10."}], "rate_constants": {"about": "log₁₀ of rates in s⁻¹ over one saddle at one site, by harmonic transition-state theory. Each takes its method's energies, and r²SCAN+rVV10's quantum vibrations of the atoms that the zero-point terms cover, with those under 50 cm⁻¹ raised to that. The spread is that of the methods with dispersion. It isn't the whole error, since tunnelling, other paths, anharmonic motion and the other atoms' entropy are left out. None is given where a barrier is too low for the theory, or from a molecule that the method binds by under 3kT. They haven't been checked against measurements, and aren't rates of growth or etching.", "tables": [{"of": "From the path's start over saddle 1. The molecule can desorb instead, so this doesn't rank gases by how readily they react.", "rates": [{"celsius": 150, "log10_per_second": {"r²SCAN+rVV10": -1.9, "HSE06-D3(BJ)": -3.4, "rev-vdW-DF2": -2.8, "RPBE": null, "ωB97M-V": -1.5}, "spread_in_decades": 1.9}, {"celsius": 250, "log10_per_second": {"r²SCAN+rVV10": 0.5, "HSE06-D3(BJ)": -0.7, "rev-vdW-DF2": -0.1, "RPBE": null, "ωB97M-V": 0.9}, "spread_in_decades": 1.6}, {"celsius": 350, "log10_per_second": {"r²SCAN+rVV10": 2.2, "HSE06-D3(BJ)": 1.2, "rev-vdW-DF2": 1.6, "RPBE": null, "ωB97M-V": 2.5}, "spread_in_decades": 1.3}]}, {"of": "Backwards from intermediate 1 over saddle 1. The molecule can desorb instead, so this doesn't rank gases by how readily they react. In HSE06-D3(BJ) and rev-vdW-DF2 another of the path's rises is larger, so there the step can be slower than this.", "rates": [{"celsius": 150, "log10_per_second": {"r²SCAN+rVV10": 3.5, "HSE06-D3(BJ)": 3.1, "rev-vdW-DF2": 4.1, "RPBE": null, "ωB97M-V": 3.8}, "spread_in_decades": 1.0}, {"celsius": 250, "log10_per_second": {"r²SCAN+rVV10": 5.2, "HSE06-D3(BJ)": 4.9, "rev-vdW-DF2": 5.7, "RPBE": null, "ωB97M-V": 5.4}, "spread_in_decades": 0.8}, {"celsius": 350, "log10_per_second": {"r²SCAN+rVV10": 6.4, "HSE06-D3(BJ)": 6.1, "rev-vdW-DF2": 6.8, "RPBE": null, "ωB97M-V": 6.6}, "spread_in_decades": 0.7}]}]}, "states": {"about": "All of these are r²SCAN+rVV10's, unless a key names another method. An atom's number is its place in the cell, and a bonded neighbour is any atom within about 1.3 times the sum of the covalent radii, which at a saddle can be a mere contact. Energies count from the surface before the step, with any arriving gas far away. An imaginary wavenumber is from DFT's curvature along a direction that the optimiser's model gave, so its size is a lower limit. Stiff vibrations are the harmonic ones above 1300 cm⁻¹, of the atoms around the reacting bonds alone. A slab's gap and edges are those of the whole thin slab at its k-points, surface states and underside included, so they aren't the material's own. Where a molecule has no bound empty level, its LUMO is a state of its box. The dipole is the whole cell's, and is positive where its positive end is on top.", "in_order": [{"state": "the surface before the step", "is": "a minimum", "lengths_Å": {"F133–Si85": 1.59}, "stiff_vibrations_per_cm": [3558], "bonded_neighbours_Å": {"Si85": "F133 1.59, N99 1.69, N94 1.71, N79 1.72", "F133": "Si85 1.59"}, "bader_charges_e": {"Si85": 3.27, "F133": -0.88}, "gap_eV": {"r²SCAN+rVV10": 4.66, "HSE06-D3(BJ)": 5.05}, "band_edges_from_the_vacuum_eV": {"r²SCAN+rVV10": {"highest_filled": -6.26, "lowest_empty": -1.6}, "HSE06-D3(BJ)": {"highest_filled": -6.92, "lowest_empty": -1.87}}, "dipole_e_Å": -0.94}, {"state": "the arriving gas", "is": "a molecule of GaC₆H₁₈N₃", "lengths_Å": {"Ga142–N152": 1.81}, "bonded_neighbours_Å": {"Ga142": "N143 1.81, N152 1.81, N161 1.81", "N152": "C154 1.44, C153 1.44, Ga142 1.81"}, "bader_charges_e": {"Ga142": 1.65, "N152": -1.27}, "homo_lumo_gap_eV": {"r²SCAN+rVV10": 4.29, "HSE06-D3(BJ)": 4.8}}, {"state": "the path's start", "is": "a minimum", "energy_eV": -0.69, "lengths_Å": {"N152–Si85": 4.2, "Ga142–F133": 2.68, "Ga142–N152": 1.82, "F133–Si85": 1.6}, "bonded_neighbours_Å": {"Si85": "F133 1.60, N99 1.69, N94 1.71, N79 1.72", "F133": "Si85 1.60", "Ga142": "N152 1.82, N143 1.82, N161 1.83", "N152": "C153 1.44, C154 1.44, Ga142 1.82"}, "bader_charges_e": {"Si85": 3.27, "F133": -0.9, "Ga142": 1.68, "N152": -1.27, "sum over the atoms from the gas": 0.05}, "gap_eV": {"r²SCAN+rVV10": 3.17, "HSE06-D3(BJ)": 3.54}, "dipole_e_Å": -0.84}, {"state": "saddle 1", "is": "a saddle", "energy_eV": 0.36, "lengths_Å": {"N152–Si85": 1.94, "Ga142–F133": 1.9, "Ga142–N152": 1.99, "F133–Si85": 2.28}, "angles_deg": {"Ga142–N152–Si85": 107, "F133–Si85–N152": 69, "N152–Ga142–F133": 76, "Si85–F133–Ga142": 97}, "imaginary_wavenumber_per_cm": 149, "bonded_neighbours_Å": {"Si85": "N99 1.71, N94 1.74, N79 1.79, N152 1.94, F133 2.28", "F133": "Ga142 1.90, Si85 2.28", "Ga142": "N161 1.83, N143 1.84, N152 1.99, F133 1.90", "N152": "C153 1.48, C154 1.49, Si85 1.94, Ga142 1.99"}, "bader_charges_e": {"Si85": 3.17, "F133": -0.81, "Ga142": 1.78, "N152": -1.4}, "gap_eV": {"r²SCAN+rVV10": 3.75, "HSE06-D3(BJ)": 4.16}, "dipole_e_Å": -0.49}, {"state": "intermediate 1", "is": "a minimum", "energy_eV": -0.39, "lengths_Å": {"N152–Si85": 1.84, "Ga142–F133": 1.81, "Ga142–N152": 2.15, "F133–Si85": 3.87}, "bonded_neighbours_Å": {"Si85": "N99 1.70, N94 1.72, N79 1.75, N152 1.84", "F133": "Ga142 1.81", "Ga142": "F133 1.81, N161 1.84, N143 1.86, N152 2.15", "N152": "C153 1.50, C154 1.50, Si85 1.84, Ga142 2.15"}, "bader_charges_e": {"Si85": 3.19, "F133": -0.78, "Ga142": 1.8, "N152": -1.45}, "gap_eV": {"r²SCAN+rVV10": 3.43, "HSE06-D3(BJ)": 3.84}, "dipole_e_Å": -0.7}, {"state": "saddle 2", "is": "a saddle", "energy_eV": -0.14, "lengths_Å": {"N152–Si85": 1.77, "Ga142–F133": 1.78, "Ga142–N152": 2.88, "F133–Si85": 4.21}, "angles_deg": {"Ga142–N152–Si85": 141, "F133–Si85–N152": 45, "N152–Ga142–F133": 84, "Si85–F133–Ga142": 84}, "imaginary_wavenumber_per_cm": 31, "bonded_neighbours_Å": {"Si85": "N99 1.70, N94 1.73, N79 1.75, N152 1.77", "F133": "Ga142 1.78", "Ga142": "F133 1.78, N161 1.80, N143 1.82", "N152": "C153 1.48, C154 1.48, Si85 1.77"}, "bader_charges_e": {"Si85": 3.21, "F133": -0.76, "Ga142": 1.77, "N152": -1.48}, "gap_eV": {"r²SCAN+rVV10": 3.97, "HSE06-D3(BJ)": 4.39}, "dipole_e_Å": -0.38}, {"state": "the path's end", "is": "a minimum", "energy_eV": -0.35, "lengths_Å": {"N152–Si85": 1.72, "Ga142–F133": 1.78, "Ga142–N152": 3.96, "F133–Si85": 4.22}, "bonded_neighbours_Å": {"Si85": "N99 1.70, N152 1.72, N94 1.73, N79 1.76", "F133": "Ga142 1.78", "Ga142": "F133 1.78, N161 1.79, N143 1.80", "N152": "C153 1.45, C154 1.45, Si85 1.72"}, "bader_charges_e": {"Si85": 3.22, "F133": -0.75, "Ga142": 1.74, "N152": -1.54}, "gap_eV": {"r²SCAN+rVV10": 3.92, "HSE06-D3(BJ)": 4.57}, "dipole_e_Å": -0.21}, {"state": "the surface after the step", "is": "a minimum", "lengths_Å": {"N152–Si85": 1.71}, "bonded_neighbours_Å": {"Si85": "N99 1.71, N152 1.71, N94 1.73, N79 1.76", "N152": "C153 1.45, C154 1.46, Si85 1.71"}, "bader_charges_e": {"Si85": 3.22, "N152": -1.56}, "gap_eV": {"r²SCAN+rVV10": 4.44, "HSE06-D3(BJ)": 4.87}, "band_edges_from_the_vacuum_eV": {"r²SCAN+rVV10": {"highest_filled": -5.71, "lowest_empty": -1.27}, "HSE06-D3(BJ)": {"highest_filled": -6.39, "lowest_empty": -1.53}}, "dipole_e_Å": -0.66}, {"state": "the leaving gas", "is": "a molecule of GaC₄H₁₂N₂F", "lengths_Å": {"Ga142–F133": 1.76}, "bonded_neighbours_Å": {"F133": "Ga142 1.76", "Ga142": "F133 1.76, N161 1.79, N143 1.79"}, "bader_charges_e": {"F133": -0.75, "Ga142": 1.75}, "homo_lumo_gap_eV": {"r²SCAN+rVV10": 4.14, "HSE06-D3(BJ)": 4.94}}]}, "structures": {"about": "Positions in Å of the reacting groups and the atoms that hold them, with the vacuum along +z. The minima and saddles are r²SCAN+rVV10's. The slab is periodic in its plane, so two bonded atoms may be printed a cell apart.", "the path's start": "N79 1.99 1.40 11.54; Si85 1.54 2.22 12.97; N94 2.19 3.80 13.14; N99 -0.14 2.35 12.94; F133 2.05 1.39 14.24; Ga142 2.39 1.31 16.90; N143 3.58 2.68 16.83; C144 3.34 3.96 17.47; C145 4.98 2.46 16.54; H146 2.29 4.06 17.75; H147 3.60 4.79 16.79; H148 3.94 4.08 18.38; H149 5.61 2.47 17.44; H150 5.37 3.25 15.88; H151 5.13 1.51 16.04; N152 0.61 1.68 17.03; C153 0.03 2.92 16.58; C154 -0.34 0.82 17.70; H155 0.76 3.50 16.01; H156 -0.33 3.54 17.41; H157 -0.84 2.73 15.93; H158 -1.17 0.54 17.03; H159 -0.79 1.32 18.58; H160 0.13 -0.09 18.05; N161 2.96 -0.42 16.73; C162 2.00 -1.47 16.50; C163 4.16 -0.91 17.39; H164 1.68 -1.97 17.43; H165 2.43 -2.26 15.86; H166 1.11 -1.08 16.00; H167 4.85 -0.10 17.60; H168 4.68 -1.64 16.75; H169 3.94 -1.42 18.34", "saddle 1": "N79 1.94 1.39 11.67; Si85 1.49 2.18 13.21; N94 2.22 3.76 13.24; N99 -0.18 2.41 12.92; F133 3.20 0.96 14.08; Ga142 3.00 1.50 15.90; N143 4.03 2.98 16.25; C144 3.53 4.23 16.77; C145 5.39 2.73 16.70; H146 2.61 4.54 16.27; H147 4.26 5.02 16.61; H148 3.33 4.19 17.86; H149 5.50 2.84 17.79; H150 6.08 3.45 16.23; H151 5.72 1.73 16.43; N152 1.19 1.78 15.09; C153 0.43 2.78 15.87; C154 0.51 0.47 15.29; H155 0.84 3.77 15.74; H156 0.47 2.50 16.93; H157 -0.63 2.78 15.59; H158 -0.53 0.55 14.98; H159 0.55 0.20 16.35; H160 0.99 -0.29 14.70; N161 3.17 0.07 17.02; C162 2.92 -1.33 16.76; C163 3.73 0.28 18.34; H164 2.20 -1.75 17.48; H165 3.84 -1.92 16.83; H166 2.51 -1.48 15.77; H167 3.88 1.34 18.54; H168 4.71 -0.22 18.46; H169 3.07 -0.12 19.12", "saddle 2": "N79 1.96 1.38 11.60; Si85 1.50 2.21 13.07; N94 2.20 3.79 13.12; N99 -0.18 2.43 12.92; F133 4.49 -0.14 14.89; Ga142 3.81 0.51 16.41; N143 4.70 1.98 17.03; C144 4.19 2.89 18.04; C145 6.15 1.92 17.07; H146 3.10 2.93 18.04; H147 4.56 3.90 17.84; H148 4.52 2.61 19.05; H149 6.51 1.72 18.09; H150 6.59 2.87 16.74; H151 6.53 1.14 16.41; N152 1.73 1.52 14.69; C153 1.77 2.57 15.73; C154 0.64 0.60 15.07; H155 2.67 3.18 15.66; H156 1.75 2.08 16.71; H157 0.89 3.23 15.70; H158 -0.23 1.16 15.42; H159 0.97 -0.06 15.87; H160 0.32 -0.01 14.23; N161 2.80 -0.67 17.32; C162 2.38 -1.96 16.81; C163 2.17 -0.31 18.56; H164 1.29 -2.01 16.65; H165 2.65 -2.75 17.52; H166 2.87 -2.18 15.86; H167 2.57 0.63 18.95; H168 2.34 -1.09 19.32; H169 1.08 -0.19 18.46", "the path's end": "N79 1.96 1.39 11.59; Si85 1.51 2.21 13.07; N94 2.20 3.80 13.12; N99 -0.18 2.39 12.92; F133 4.34 -0.17 15.10; Ga142 4.39 -0.50 16.85; N143 5.15 0.81 17.81; C144 5.04 0.88 19.26; C145 5.70 2.00 17.22; H146 4.53 0.01 19.66; H147 4.48 1.77 19.57; H148 6.03 0.94 19.73; H149 6.73 2.18 17.57; H150 5.11 2.89 17.49; H151 5.73 1.92 16.14; N152 1.81 1.51 14.61; C153 2.45 2.25 15.68; C154 0.85 0.56 15.17; H155 3.30 2.83 15.34; H156 2.82 1.56 16.44; H157 1.75 2.94 16.18; H158 0.16 1.06 15.86; H159 1.37 -0.23 15.73; H160 0.26 0.09 14.39; N161 3.70 -2.06 17.41; C162 2.68 -2.80 16.70; C163 4.07 -2.66 18.67; H164 1.76 -2.87 17.30; H165 3.01 -3.82 16.46; H166 2.43 -2.31 15.76; H167 4.91 -2.14 19.13; H168 4.37 -3.71 18.52; H169 3.23 -2.67 19.39"}, "notes_on_the_results": {"doubts": ["The crystal's own narrow channels run straight through the slab, to its held back. Its lowest empty level lies at its back."]}, "run_times": ["search for a molecule's low forms with the learned potential OrbMol-v2, 2 runs (20 to 28 atoms): 96 to 105 s each on 8 vCPUs (AMD EPYC, Intel Xeon).", "search for the step's paths with the learned potential PET-MAD and D3(BJ) (169 atoms): 9,487 s on 16 vCPUs (AMD EPYC).", "r²SCAN+rVV10 relaxation, with the learned potential PET-MAD choosing the steps, 8 runs (141 to 169 atoms): 43 to 269 s each on 16 vCPUs (AMD EPYC, Intel Xeon).", "r²SCAN+rVV10 single point, with a search for lower electronic states, 13 runs (141 to 169 atoms): 74 to 247 s each on 16 vCPUs (AMD EPYC, AMD EPYC 9755, Intel Xeon, Intel Xeon 6975P-C, Intel Xeon Platinum 8488C).", "r²SCAN+rVV10 relaxation of a molecule in the DFT code, with the learned potential PET-MAD choosing the steps (28 atoms): 31 s on 16 vCPUs (AMD EPYC).", "r²SCAN+rVV10 single point of a molecule in the DFT code, with a search for lower electronic states, 3 runs (20 to 28 atoms): 36 to 55 s each on 16 vCPUs (AMD EPYC, Intel Xeon).", "r²SCAN+rVV10 search for saddles and their ends in the DFT code, with the learned potential PET-MAD choosing the steps (169 atoms): 3,645 s on 16 vCPUs (Intel Xeon).", "r²SCAN+rVV10 relaxation of a molecule in the DFT code, with the learned potential PET-MAD choosing the steps, 2 runs (20 atoms): 36 to 269 s each on 8 vCPUs (AMD EPYC, Intel Xeon).", "r²SCAN+rVV10 single point of a molecule in the DFT code, with a search for lower electronic states, 2 runs (20 atoms): 37 to 157 s each on 8 vCPUs (AMD EPYC, Intel Xeon).", "rev-vdW-DF2 single point of a molecule in the DFT code, with a search for lower electronic states, 3 runs (20 to 28 atoms): 24 to 44 s each on 16 vCPUs (AMD EPYC, Intel Xeon).", "RPBE single point of a molecule in the DFT code, with a search for lower electronic states, 3 runs (20 to 28 atoms): 15 to 16 s each on 16 vCPUs (AMD EPYC).", "HSE06-D3(BJ) single point of a molecule in the DFT code, with a search for lower electronic states, 3 runs (20 to 28 atoms): 10 to 15 s each on one H200.", "ωB97M-V single point of a molecule in the DFT code, with a search for lower electronic states, 3 runs (20 to 28 atoms): 16 to 29 s each on one H200.", "rev-vdW-DF2 single point of a molecule in the DFT code, with a search for lower electronic states (20 atoms): 31 s on 8 vCPUs (AMD EPYC).", "RPBE single point of a molecule in the DFT code, with a search for lower electronic states (20 atoms): 43 s on 8 vCPUs (Intel Xeon).", "HSE06-D3(BJ) single point of a molecule in the DFT code, with a search for lower electronic states (20 atoms): 11 s on one H100.", "ωB97M-V single point of a molecule in the DFT code, with a search for lower electronic states (20 atoms): 17 s on one H100.", "rev-vdW-DF2 single point, with a search for lower electronic states, 3 runs (141 to 169 atoms): 42 to 265 s each on 16 vCPUs (AMD EPYC, Intel Xeon).", "RPBE single point, with a search for lower electronic states, 3 runs (141 to 169 atoms): 34 to 169 s each on 16 vCPUs (AMD EPYC, Intel Xeon).", "HSE06-D3(BJ) single point, with a search for lower electronic states (141 atoms): 18 s on one H200.", "ωB97M-V single point, with a search for lower electronic states (141 atoms): 32 s on one H200.", "rev-vdW-DF2 single points on 5 structures in the DFT code, with a search for lower electronic states (169 atoms): 487 s on 16 vCPUs (Intel Xeon).", "RPBE single points on 5 structures in the DFT code, with a search for lower electronic states (169 atoms): 313 s on 16 vCPUs (Intel Xeon).", "HSE06-D3(BJ) single points on 5 structures in the DFT code, with a search for lower electronic states (169 atoms): 117 s on one H100.", "ωB97M-V single points on 5 structures in the DFT code, with a search for lower electronic states (169 atoms): 164 s on one H100.", "r²SCAN+rVV10 force constants by finite differences in the DFT code, 8 runs (28 to 169 atoms): 315 to 2,552 s each on 16 vCPUs (AMD EPYC, Intel Xeon).", "r²SCAN+rVV10 force constants by finite differences in the DFT code (20 atoms): 138 s on 8 vCPUs (AMD EPYC).", "HSE06-D3(BJ) single point, with a search for lower electronic states (169 atoms): 22 s on one H100.", "ωB97M-V single point, with a search for lower electronic states (169 atoms): 44 s on one H100.", "search for bound states with the learned potential PET-MAD and D3(BJ) (169 atoms): 616 s on 16 vCPUs (AMD EPYC).", "search for low forms with the learned potential PET-MAD and D3(BJ) (149 atoms): 1,910 s on 16 vCPUs (Intel Xeon).", "HSE06-D3(BJ) single point, with a search for lower electronic states (149 atoms): 386 s on 16 vCPUs (Intel Xeon).", "ωB97M-V single point, with a search for lower electronic states (149 atoms): 1,097 s on 16 vCPUs (Intel Xeon).", "r²SCAN+rVV10 relaxation of a molecule in the DFT code, with the learned potential OrbMol-v2 choosing the steps, 2 runs (20 to 28 atoms): 26 to 39 s each on 16 vCPUs (AMD EPYC)."]}